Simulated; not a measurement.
{"formula": "K2OsBr2Cl4", "space_group": "C2/m", "property": "effective masses", "method": {"name": "r²SCAN+rVV10 without spin–orbit coupling or phonons, as the bare bands' conductivity masses, averaged over each edge's carriers at 300 K", "program": "The DFT code and BoltzTraP2 26.3.1"}, "notes": ["A carrier's mass is the harmonic mean over directions.", "The distance to the next band is the least at one k-point, among the states within 0.1 eV of the edge.", "The masses are averaged over magnetic domains.", "Spin–orbit coupling on its heavy atoms can change the masses markedly.", "The moments are held in their order, which a real crystal may have lost at 300 K. Another order, even of nearly the same energy, can halve or double a heavy mass.", "The magnetic cell is 4 times as large as the crystal's primitive cell. That folds the bands, so the next band can be the same one, brought from another wavevector.", "The remaining notes are on the crystal's structure and ground state.", "Without a U, the gap in r²SCAN+rVV10 of a compound with moments on an open d shell can be several times too narrow.", "The magnetic orders were compared without spin–orbit coupling, which is strong on Os, and can change which is lowest.", "r²SCAN+rVV10 can choose the wrong magnetic order, or give one to a crystal that really has none."], "caution": "Some of these results are doubtful; see the notes after them.", "values": {"electron_mass_mₑ": 7.4, "electron_masses_by_direction_mₑ": {"along b": 5.0, "at 9° from the normal to the ab plane": 6.7, "at 9° from a": 19}, "electron_density_of_states_mass_mₑ": 5.9, "effective_density_of_conduction_states_at_300_K_per_cm3": 3.6e+20, "distance_to_the_next_conduction_band_of_its_spin_eV": 0.01, "hole_mass_mₑ": 3.2, "hole_masses_by_direction_mₑ": {"along b": 2.0, "at 19° from the normal to the ab plane": 3.0, "at 19° from a": 9.6}, "hole_density_of_states_mass_mₑ": 2.8, "effective_density_of_valence_states_at_300_K_per_cm3": 1.2e+20, "distance_to_the_next_valence_band_of_its_spin_eV": 0.04}, "structure": {"cell": {"a": 9.516, "b": 10.376, "c": 6.798, "beta": 134.23}, "sites": [["K", "4g", 0, 0.2512, 0], ["Os", "2c", 0, 0, 0.5], ["Br", "4h", 0, 0.2415, 0.5], ["Cl", "4i", 0.1931, 0, 0.9738], ["Cl", "4i", 0.2829, 0, 0.586]], "relaxed_in": "r²SCAN+rVV10", "starting_structure": "a calculated one from the Alexandria database"}, "ground_state": {"method": "r²SCAN+rVV10", "program": "dft", "energy_above_hull_meV_per_atom": 2, "magnetic_order": "antiferromagnetic"}, "notes_on_the_results": {"notes": ["The gap of these bands, 0.31 eV, is well under HSE06's, 1.42, so their edges may be other states than the real ones, or have other shapes.", "The remaining notes are on the crystal's structure and ground state.", "The crystal's relaxation began in space group I4/mmm with 9 atoms in the primitive cell, and didn't keep that symmetry.", "The ground state's band edges weren't searched for again with spin–orbit coupling, so its gap with that may be too wide.", "By the formula's charges, its Os has four 5d electrons, and in an octahedron spin–orbit coupling usually leaves such an ion with no moment (J = 0). So the real crystal may well have no moments on Os, and no order of them. In our tests K₂OsBr₆ and Ba₂YIrO₆ kept their moments even with the coupling, though both are really non-magnetic (Warzanowski et al., doi:10.1103/PhysRevB.108.125120, 2023; and Hammerath et al., arXiv:1707.06027, 2017)."], "on_the_method": {"known_error": "We have no test on magnets or on bands as narrow as its electrons' and holes', whose masses depend strongly on the functional, and whose real carriers often hop as small polarons."}}, "run_times": {"this_property": ["r²SCAN+rVV10 single point with band energies, 5 runs (36 atoms, 64 k-points, spin-polarised): from 3.0 min (bands at 31 k-points) to 9.1 min (bands at 320 k-points) on 16 vCPUs (Intel Xeon), summing to 30 min.", "BoltzTraP2, band interpolation and Boltzmann transport (36 atoms, 12 bands, 327 irreducible k-points): 4 s on 4 vCPUs (AMD EPYC).", "Together these used 8.1 vCPU-hours."]}}